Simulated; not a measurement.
{"formula": "HfB2O5", "space_group": "P2_1/c", "property": "the elastic constants, and the bulk, shear and Young's moduli", "method": {"name": "small strains, starting from the crystal as relaxed in r²SCAN+D4", "program": "our DFT code", "run_in": "r²SCAN+D4", "as_run": ["Our DFT code strained the relaxed crystal, in r²SCAN+D4."], "in_general": "The cell is strained slightly along each independent direction, its atoms are relaxed, and the elastic constants are read from the stresses, in the ground state's own method and magnetic order. The moduli are Hill's means for a dense polycrystal at 0 K. They say how a perfect crystal gives at first, and nothing of when it yields or breaks. Our DFT code, VASP or ABINIT gives the forces and stresses, and our own scripts fit the constants to them. Outside our DFT code they also relax the atoms, and they correct VASP's stress for its cutoff."}, "notes": ["Our DFT code strained the relaxed crystal, in r²SCAN+D4."], "structure": {"cell": {"a": 4.375, "b": 6.897, "c": 8.955, "beta": 90.76}, "sites": [["Hf", "4e", 0.0015, 0.1126, 0.1708], ["B", "4e", 0.4638, 0.0867, 0.6662], ["B", "4e", 0.4731, 0.7291, 0.5765], ["O", "4e", 0.2133, 0.5901, 0.8209], ["O", "4e", 0.2319, 0.5968, 0.532], ["O", "4e", 0.3043, 0.1553, 0.808], ["O", "4e", 0.3289, 0.6049, 0.1503], ["O", "4e", 0.3462, 0.2213, 0.5543]], "relaxed_in": "r²SCAN+D4", "starting_structure": "a calculated one from the Materials Project"}, "values": {"bulk_modulus_in_GPa": 245, "shear_modulus_in_GPa": 150, "Young's_modulus_in_GPa": 373}, "notes_on_the_results": {"notes": ["Elastic constants in GPa (atoms relaxed under strains of about 1%, x along a and y in the plane of a and b): C₁₁ = 426, C₁₂ = 150, C₁₃ = 115, C₂₂ = 476, C₂₃ = 162, C₃₃ = 469, C₄₄ = 161, C₅₅ = 141, C₆₆ = 137, C₁₅ = −28.3, C₂₅ = −1.1, C₃₅ = −27.9, C₄₆ = −9.8.", "A polycrystal, by Hill's mean: bulk modulus 245 GPa, shear modulus 150 GPa, Young's modulus 373 GPa, Poisson's ratio 0.25.", "A scan of these strained cells with the program dftd4 found no sharp step in D4."]}, "run_times": {"this_calculation": ["Our DFT code, r²SCAN+D4 relaxation in a fixed cell for the elastic constants, 9 runs (32 atoms, 72 k-points): from 14 s (1 step) to 56 s (5 steps) on 16 vCPUs (AMD EPYC), summing to 4.5 min.", "dftd4, D4 dispersion coefficients under strain (32 atoms): 2 s on 4 vCPUs (AMD EPYC).", "Together these used 72 vCPU-minutes."]}}